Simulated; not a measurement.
{"formula": "YPd3", "space_group": "P6_3/mmc", "property": "Bader charges", "method": {"name": "r²SCAN, with Bader's analysis of the density", "program": "our DFT code", "known_error": "In our tests on over 100 crystals, our DFT code's and VASP's mean charges of an element differed by 0.01 e in the median, and by about 0.3 e at most, in perchlorates, where our DFT code's match a calculation with all the electrons."}, "notes": ["A Bader charge is not an oxidation state: in a salt it's usually smaller, and in an alloy it also counts how the atoms share the space.", "Our own script averages the atoms' charges, and gives any maximum of the density on a bond between two like atoms of a non-metal or metalloid to those atoms.", "Electrons between the atoms, as in an electride, count as an atom's unless the density has a maximum there."], "structure": {"cell": {"a": 5.845, "c": 4.684}, "sites": [["Y", "2c", "1/3", "2/3", 0.25], ["Pd", "6h", 0.8387, 0.6774, 0.25]], "relaxed_in": "r²SCAN", "starting_structure": "a calculated one from the Alexandria database"}, "values": {"mean_charges_e": {"Y": 1.75, "Pd": -0.58}, "mean_basin_volumes_Å3": {"Y": 13.4, "Pd": 18.6}}, "ground_state": {"method": "r²SCAN", "program": "our DFT code", "energy_above_hull_meV_per_atom": 27, "magnetic_order": "none"}, "notes_on_the_results": {"notes": ["The remaining notes are on the crystal's structure and ground state.", "The crystal lies 27 meV per atom above another structure of this formula, a measured one (COD 1522384) in space group Pm-3m."]}, "run_times": {"this_property": ["Our DFT code, r²SCAN single point with Bader charges (8 atoms, 891 k-points): 28 s on 4 vCPUs (Intel Xeon)."]}}